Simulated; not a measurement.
{"formula": "Sr2CmOsO6", "space_group": "P2_1/c", "property": "refractive index and optical absorption", "method": {"name": "r²SCAN by independent particles, moved to HSE06's gap, without excitons, local fields, phonons or spin–orbit coupling", "program": "dft", "known_error": "We have no test on magnets, and in our tests on 54 other crystals with direct gaps over 1.2 eV, it missed the refractive index measured below the gap by 3% on average."}, "notes": ["Spin–orbit coupling, which is left out, may change the gap and this spectrum.", "The onsets share the error of HSE06's gap. We have no test on such magnets, and in our tests on four magnetic dioxides of actinides HSE06 missed the measured gap by 0.3 eV on average.", "The remaining notes are on the crystal's structure and ground state.", "Nearly all the compounds of Cm from which the hull is built are copies of like elements' compounds, so a missing competing phase is likelier than usual.", "The magnetic orders were compared without spin–orbit coupling, which is strong on Os, and can change which is lowest.", "r²SCAN can choose the wrong magnetic order, or give one to a crystal that really has none."], "caution": "Some of these results are doubtful; see the notes after them.", "values": {"refractive_index_at_long_wavelengths": 2.25, "electronic_permittivity": 5.05, "refractive_index_at_589_nm": 2.42, "refractive_index_at_589_nm_by_polarisation": {"at 15° from a": 2.41, "at 20° from c": 2.42, "along b": 2.43}, "birefringence_at_long_wavelengths": 0.009, "birefringence_at_589_nm": 0.021, "abbe_number": null, "onset_of_direct_absorption_at_1_per_μm_eV": 2.59, "onset_above_band_gap_eV": 0.65, "onset_of_direct_absorption_at_10_per_μm_eV": 2.71, "direct_absorption_at_589_nm_per_μm": 0, "efficiency_of_an_ideal_solar_cell_0.5_μm_thick_by_direct_absorption_percent": 8.2}, "structure": {"cell": {"a": 5.826, "b": 5.917, "c": 10.085, "beta": 124.8}, "sites": [["Sr", "4e", 0.2612, 0.0415, 0.7507], ["Cm", "2a", 0, 0, 0], ["Os", "2d", 0.5, 0, 0.5], ["O", "4e", 0.1867, 0.0247, 0.2704], ["O", "4e", 0.2728, 0.692, 0.0431], ["O", "4e", 0.3583, 0.2285, 0.0459]], "relaxed_in": "r²SCAN", "starting_structure": "a guess, made by putting other elements into another crystal's structure, with its cell estimated from like compounds, by learned potentials and a fit to DFT's volumes"}, "ground_state": {"method": "r²SCAN", "program": "dft", "energy_above_hull_meV_per_atom": 0, "magnetic_order": "ferrimagnetic"}, "notes_on_the_results": {"notes": ["Every transition is moved up by 1.27 eV, which makes the least direct gap 2.47 eV, as in HSE06. The band gap in HSE06 is 1.94 eV, and without a phonon or the flip of a spin nothing is absorbed between the two.", "The transition across r²SCAN's least direct gap, at Γ, is weak: its Kane energy 2|p|²/m is 0.18 eV, as a mean over polarisations. The first transition at that point whose mean Kane energy is 1 eV or more lies 1.03 eV higher.", "Some polarisation reaches 1 per μm at 2.55 eV, and at 2.63 eV all of them do, a spread of 0.08 eV. The first polarisation lies along b and the last perpendicular to the bc plane, 90° apart.", "Up to 9 eV, the mean ε₂, smoothed by 0.1 eV, has peaks of 4.0 at 3.7 eV, 4.4 at 5.5 eV and 4.4 at 7.6 eV.", "The mean index rises by 0.3031 from 656 to 486 nm, for an Abbe number of 4.7, which doesn't count, since the crystal absorbs at or near those wavelengths.", "Sunlight (AM1.5G) offers 16.1 mA/cm² above the band gap of 1.94 eV, of which a film 500 nm thick on a mirror, with no reflection at its front, absorbs 5.6 by direct transitions. With only the radiative loss of a perfect absorber with that gap, a film's efficiency would be 8.2%. That is as uncertain as the absorption near the edge.", "The shift exceeds the gap that it corrects, so the strength of the absorption near the edge is uncertain. Where that absorption is strong, the index is uncertain too, even at long wavelengths. In a magnet one shift for all transitions is crude, and those within an ion's own shell, which colour many such crystals, are missing. With Cm, spin–orbit coupling could lower the edge by anything from almost nothing to about 1.2 eV, and no value from this spectrum is corrected for that. If p, d or f levels of Cm and Os form a band edge, spin–orbit coupling mixes them, which can brighten a weak or forbidden transition, though not one that parity forbids, and can shrink the spread between polarisations. r²SCAN misplaces the f levels of Cm, so the transitions from or to them are unreliable.", "The remaining notes are on the crystal's structure and ground state.", "Without a U, the gap in r²SCAN of a compound with moments on an open d shell can be several times too narrow."]}, "run_times": {"this_property": ["HSE06 single point with band energies (20 atoms, 24 k-points, bands at 6 k-points, spin-polarised): 4.8 min on 16 vCPUs (Intel Xeon).", "r²SCAN single point with independent-particle optics, 2 runs (20 atoms, 140 k-points, spin-polarised): 84 s (1 k-point for the optics, 81 empty bands) and 16 min (115 empty bands, k·p interpolation between the k-points) on 16 vCPUs (Intel Xeon).", "Together these used 6.0 vCPU-hours."]}}